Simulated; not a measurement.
{"formula": "CsAuBr3", "space_group": "I4/mmm", "property": "spin–orbit splittings at the band edges", "method": {"name": "r²SCAN with spin–orbit coupling", "program": "dft", "known_error": "In our tests on 11 semiconductors with no atom heavier than tellurium, r²SCAN's split-off energies were typically 5% under the measured ones (in Carrier and Wei, arXiv:cond-mat/0403409), while its gaps are usually too narrow, and its spin splittings have had only one test against measurement (Sakano et al., arXiv:1205.3005)."}, "notes": ["The bands, and so the gap, were made self-consistent with spin–orbit coupling, with no atom moved.", "The crystal has an inversion, which with time reversal keeps every level twofold, so no band's spins are split.", "Coordinates of k are in the reciprocal axes of the conventional cell."], "caution": "The crystal's structure or ground state is in some doubt; see the notes after the results.", "values": {"r²SCAN_gap_without_the_coupling_eV": 0.42, "r²SCAN_gap_with_the_coupling_eV": 0.41, "valence_top_at": "near k = (0.41, 0, 0.01)", "conduction_bottom_at": "near k = (0.49, 0, 0.05)", "valence_spin_splitting_meV": 0, "valence_spin_splitting_coefficient_α_eV_Å": 0, "conduction_spin_splitting_meV": 0, "conduction_spin_splitting_coefficient_α_eV_Å": 0}, "measured": ["Measured: band gap 1.6 eV.", "Measured: band gap 1.6 eV (optical measurement)."], "structure": {"cell": {"a": 7.677, "c": 11.26}, "sites": [["Cs", "4d", 0, 0.5, 0.25], ["Au", "2a", 0, 0, 0], ["Au", "2b", 0, 0, 0.5], ["Br", "4e", 0, 0, 0.2174], ["Br", "8h", 0.2704, 0.2704, 0]], "relaxed_in": "r²SCAN+rVV10", "starting_structure": "a calculated one from the Materials Project"}, "ground_state": {"method": "r²SCAN+rVV10", "program": "dft", "energy_above_hull_meV_per_atom": 0, "magnetic_order": "none"}, "notes_on_the_results": {"notes": ["Without the coupling, neither edge is a threefold level that lies clear of the other bands, so no split-off energy is given.", "The remaining notes are on the crystal's structure and ground state.", "In r²SCAN+rVV10, a gap as narrow as this crystal's is often half the real one, or less."]}, "run_times": {"this_property": ["r²SCAN single point, 2 runs (10 atoms): 5 s (3×3×3 k-mesh) and 8 s (5×5×5 k-mesh) on 4 vCPUs (AMD EPYC).", "r²SCAN single point with band energies, 4 runs (10 atoms, 75 k-points): from 7 s (bands at 11 k-points) to 13 s (bands at 60 k-points) on 4 vCPUs (AMD EPYC), summing to 41 s.", "r²SCAN+SOC single point with band energies (10 atoms, 75 k-points, with a search for the band edges over many further k-points): 19 s on 16 vCPUs (AMD EPYC).", "Together these used 8.7 vCPU-minutes."]}}